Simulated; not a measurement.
{"formula": "C16H18N4O4", "space_group": "P-1", "property": "relaxed structure and formation energy", "method": {"name": "r²SCAN+rVV10", "program": "dft", "known_error": "On molecular and organic crystals with hydrogen in our tests, none with a Hubbard U, it put 14 formation energies 0.1 eV per atom below their measured enthalpies, and made volumes 5% too small, on average. Its competing phases and elements may have used any of our builds. Put on one zero, their energies agreed within 0.13 meV per atom in nine of ten, but about one magnetic run in fifty ended in another state."}, "notes": ["The hull is built from a list of measured and predicted phases of these elements, in the same method. Most of those were relaxed by a learned potential and then loosely by DFT, which in a few left the potential's cell as it was.", "The formation energy leaves out zero-point energy, which matters with so much hydrogen.", "The cohesive energy is relative to free atoms, and not to free molecules.", "An organic compound can lie far above the hull and still keep, since its bonds change only over high barriers.", "The groups are judged by their atoms' distances, and leave out bonds to metals.", "A label such as C1 counts that element's sites, in the structure's order.", "The formation energy is relative to graphite, H₂ molecules, O₂ molecules and N₂ molecules.", "Our list of phases has no other structure of this formula, so none was compared."], "caution": "Some of these results are doubtful; see the notes after them.", "values": {"formation_energy_eV_per_atom": -0.217, "energy_above_hull_meV_per_atom": 216, "cohesive_energy_eV_per_atom": 4.88, "band_gap_eV": 1.92, "gap_is_direct": true, "least_direct_gap_eV": 1.92, "density_g_per_cm3": 1.48, "volume_Å3_per_atom": 8.8, "magnetic_order": "none", "covalent_groups_of_non_metals_per_formula_unit": {"C10H8N4": 1, "C6H10O4": 1}, "dimensions_of_bonding": 0, "is_polar": false, "nearest_neighbours_Å": {"H–O": 1.03, "C–H": 1.08, "C–O": 1.22, "N–N": 1.26, "C–N": 1.33, "C–C": 1.38}, "neighbours": {"C1 and C2": "1 H at 1.09 Å, 1 N at 1.33 to 1.34 Å and 1 C at 1.39 Å (N–C–C 122°)", "C3 and C6": "1 H at 1.08 Å and 2 C at 1.38 to 1.40 Å (C–C–C 119°)", "C4": "2 O at 1.22 and 1.32 Å (123° apart) and 1 C at 1.50 Å", "C5": "2 C at 1.39 and 1.40 Å and 1 N at 1.40 Å", "C7 and C8": "2 H at 1.09 to 1.10 Å (104 to 106° apart) and 2 C at 1.50 to 1.53 Å (C–C–C 112 to 115°)", "H1, H3, H4, H5, H6, H7, H8 and H9": "1 C at 1.08 to 1.10 Å", "H2": "1 O at 1.03 Å, facing 1 N at 1.62 Å (O–H···N 178°)", "O1": "1 C at 1.22 Å", "O2": "1 H at 1.03 Å and 1 C at 1.32 Å", "N1": "2 C at 1.33 and 1.34 Å (119° apart)", "N2": "1 N at 1.26 Å and 1 C at 1.40 Å (N–N–C 114°)"}, "lowest_mixture_of_other_formulas": [{"formula": "NH3·H2O", "space_group": "Pbca", "share_of_atoms": 0.5, "formation_energy_eV_per_atom": -0.675}, {"formula": "C", "share_of_atoms": 0.369}, {"formula": "NH4CH2O2N", "space_group": "Ibam", "share_of_atoms": 0.131, "formation_energy_eV_per_atom": -0.731, "structure_is_from": "the Materials Project"}], "energy_above_that_mixture_meV_per_atom": 216}, "measured": ["Measured at 120 K: a = 5.202 Å, b = 7.070 Å, c = 11.458 Å, α = 99.25°, β = 102.96° and γ = 101.39° (CrystEngComm, 2013; COD 7208902). The relaxed volume is 6.0% smaller. In the measured cell, the relaxed fractional coordinates put every atom but H within 0.09 Å of its measured place, and every H within 0.19 Å. A measured place of H is often rough, above all where it was found with X-rays, which hardly see H and put it too near the atom that it is bonded to.", "Measured: volume 9.36 Å³/atom (120 K, diffraction)."], "structure": {"cell": {"a": 5.083, "b": 6.973, "c": 11.291, "alpha": 99.08, "beta": 104.75, "gamma": 101.66}, "sites": [["C", "2i", 0.0606, 0.3612, 0.2069], ["C", "2i", 0.1838, 0.0613, 0.1787], ["C", "2i", 0.1988, 0.4298, 0.124], ["C", "2i", 0.2535, 0.1621, 0.6319], ["C", "2i", 0.3226, 0.1169, 0.0929], ["C", "2i", 0.328, 0.3051, 0.0644], ["C", "2i", 0.3959, 0.4547, 0.5324], ["C", "2i", 0.4293, 0.2512, 0.5559], ["H", "2i", 0.047, 0.5455, 0.7466], ["H", "2i", 0.1213, 0.9135, 0.6791], ["H", "2i", 0.172, 0.9156, 0.2025], ["H", "2i", 0.2017, 0.5785, 0.1064], ["H", "2i", 0.1805, 0.439, 0.4748], ["H", "2i", 0.3508, 0.7397, 0.3945], ["H", "2i", 0.3844, 0.1425, 0.4677], ["H", "2i", 0.4281, 0.3461, -0.0051], ["H", "2i", 0.4224, 0.5573, 0.6211], ["O", "2i", 0.145, 0.2569, 0.6978], ["O", "2i", 0.2341, 0.9676, 0.6227], ["N", "2i", 0.0535, 0.18, 0.233], ["N", "2i", 0.4392, 0.9726, 0.0388]], "relaxed_in": "r²SCAN+rVV10", "before_relaxation": {"source": "a measured one from the Crystallography Open Database", "space_group": "P-1", "cell": {"a": 5.202, "b": 7.07, "c": 11.458, "alpha": 99.25, "beta": 102.96, "gamma": 101.39}, "sites": [["C", "2i", 0.0581, 0.3561, 0.2054], ["C", "2i", 0.178, 0.0591, 0.1756], ["C", "2i", 0.1978, 0.4242, 0.1241], ["C", "2i", 0.2562, 0.1682, 0.6325], ["C", "2i", 0.3192, 0.1153, 0.0919], ["C", "2i", 0.3281, 0.3019, 0.0652], ["C", "2i", 0.4001, 0.4572, 0.5344], ["C", "2i", 0.4301, 0.2549, 0.556], ["H", "2i", 0.0335, 0.5599, 0.7554], ["H", "2i", 0.152, 0.928, 0.6777], ["H", "2i", 0.1739, 0.9325, 0.1942], ["H", "2i", 0.2034, 0.5532, 0.1092], ["H", "2i", 0.212, 0.4459, 0.4863], ["H", "2i", 0.377, 0.7346, 0.4032], ["H", "2i", 0.3838, 0.1625, 0.4755], ["H", "2i", 0.4214, 0.3438, 0.0079], ["H", "2i", 0.4323, 0.5484, 0.6142], ["O", "2i", 0.1414, 0.2594, 0.6945], ["O", "2i", 0.2458, 0.9775, 0.6265], ["N", "2i", 0.0481, 0.1761, 0.2307], ["N", "2i", 0.4381, 0.9716, 0.0379]]}}, "notes_on_the_results": {"notes": ["DFT reaches this structure both by itself and after a learned potential has taken the relaxation's first steps. No distortion of lower symmetry was looked for, except any that an order of spins or orbitals brings, so the crystal may be unstable against one.", "Its volume ends 6% smaller than in the measured structure from which it began. The calculation leaves out thermal and zero-point expansion.", "The strongest bonds, judged by their lengths, form separate C₁₀H₈N₄ and C₆H₁₀O₄ groups, and the shortest contact between those is H–N at 1.62 Å. Between atoms other than H it is O–N at 2.64 Å.", "No moments survive from a start with parallel spins.", "The band gap is direct, at the zone-boundary point k = (0, 0.5, 0). Here k is in the reciprocal axes of the conventional cell.", "In our tests on crystals of molecules, so narrow a gap in r²SCAN+rVV10 was typically 25 to 40% narrower than HSE06's, which may itself be too narrow."]}, "run_times": {"relaxation_and_ground_state": ["The learned potential PET-MAD, first guess at the structure, which DFT may not use (42 atoms): 37 s on 4 vCPUs (AMD EPYC).", "r²SCAN+rVV10 single point, 2 runs (42 atoms, 24 k-points, spin-polarised): 15 to 22 s each on 16 vCPUs (Intel Xeon).", "r²SCAN+rVV10 relaxation, 5 runs (42 atoms): from 5 s (30 k-points, 2 steps) to 33 s (20 k-points, 11 steps) on 16 vCPUs, summing to 83 s.", "r²SCAN+rVV10 single point with band energies, 2 runs (42 atoms, 30 k-points): 22 s (bands at 33 k-points) and 23 s (bands at 112 k-points) on 16 vCPUs (Intel Xeon).", "Together these used 46 vCPU-minutes."]}}